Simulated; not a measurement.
{"property": "capture of carriers at a defect's level", "host": "monoclinic HfO₂", "formula": "HfO2", "space_group": "P2_1/c", "defect": "Sc on a site of Hf next to Y on a site of Hf", "symbol": "Sc_Hf–Y_Hf", "level": "(-1/-2)", "series": ["Capture at the levels of Sc_Hf–Y_Hf in monoclinic HfO₂", "Capture at the (-1/-2) level of Sc_Hf in monoclinic HfO₂, alone and with a neighbouring defect", "Capture at the (-1/-2) level of Y_Hf in monoclinic HfO₂, alone and with a neighbouring defect"], "method": "Every value is calculated by DFT, and not measured, in our plane-wave PAW DFT code. Each is under its method's name: the screened hybrid HSE06; DD-r²SCAN, which is r²SCAN with a share of 1/ε∞ = 0.22 of unscreened exact exchange; the middle-range hybrid HISS; or plain r²SCAN, whose gap is too narrow. The cell has 144 sites, on r²SCAN's lattice, with one mean-value k-point and smooth cutoffs centred on 510 eV (HSE06 and HISS) and 540 eV (DD-r²SCAN and r²SCAN). Each charge's start came from a search of many sites, shapes and spins in r²SCAN and HSE06, on an earlier build. HSE06 relaxed those starts. To find two states that a downhill path joins, one charge's structure is then given the other charge and relaxed. Each method relaxed both states at those spins, and followed each along the line through the minima, with closed shells kept unpolarised. Lower electronic states were searched for at both minima's structures, and not at the other points. The points take a looser SCF tolerance than the default, which moved a test's energy by under 0.2 meV. Where the carrier leaves its orbital on the defect, the difference of the two curves is extended as a straight line. Levels have Kumagai and Oba's correction (Phys. Rev. B 89, 195205), and count from that method's own band edges. The ions beyond the cell are added, as a second vibration that a point charge displaces, to the relaxation energies, Huang–Rhys factors, light, barriers and cross-sections. Cross-sections follow Alkauskas, Yan and Van de Walle (Phys. Rev. B 90, 075202), on each method's anharmonic curves. All take HSE06's electron–phonon coupling with the bands within 26 meV of the edge, uncorrected for the cell's charge, and a point charge's Sommerfeld factor at HSE06's harmonic mean mass. That analysis is by our own code. There is no spin–orbit coupling, dispersion term, vibrational entropy or narrowing of the gap by vibrations.", "lab_check": {"result": "This kind missed most of the marks that were set before it was compared with measurements. Only its levels passed. The figures are HSE06's, mostly for Si, Ge and GaN, and no gate oxide or silicon nitride was checked.", "levels": "Passed in HSE06 and DD-r²SCAN, and missed in the other two. 55 of 57 were found, and missed by 0.13 eV on average (10% of the gap), and by up to 0.67. DD-r²SCAN's missed by 0.13, HISS's by 0.18 and r²SCAN's by 0.28. Differences within a host missed by 0.14 eV, which is 90% of their mean size, though those over 0.2 eV had the right sign in 93% of pairs. The only three in oxides (Ga₂O₃ and ZnO) were all about 0.4 eV too shallow (34 to 71% of their depth). HSE06's gaps of GaN and AlN are 8% too narrow, and the other hybrids' 5 to 16% too wide. Oxides' gaps may be further off.", "relaxation_energies": "Missed. 20 were too large by 0.17 eV on average (53% of the measured mean), as an offset and not a factor, and the other hybrids' were larger still. In GaN about 0.07 eV of that comes from how the measured ones are defined. Changes within a host were good to 28%, and those over 0.1 eV had the right sign in 96% of pairs. Ten phonon energies were 37% too low, largely as they leave out the ions beyond the cell.", "light": "Missed. All 16 energies were too low, by 0.45 eV on average (17%; DD-r²SCAN's missed by 12% and HISS's by 11%) and by up to 1.3 in ZnO, though changes over 0.2 eV within a host all had the right sign. Ten widths in GaN were within 11% on average, but their order was unreliable.", "cross_sections": "Missed badly. 30 of 44 got a value. The 16 that release under three times their relaxation energy were off by a median factor of 10, and by up to 10⁵. The other 14 were off by a median factor of about 6,000, and by up to 10¹⁰ or more, nearly all too low, as were all 7 at attractive centres.", "barriers": "Missed. The cross-sections' own had a value for only 11, which missed by 0.02 eV on average, or as much as their size. Of the 16 classical barriers on the curves, 8 were under 0.1 eV, and the rest were 0.12 to 2.3 eV. So a high barrier or a small cross-section here doesn't show that the real capture is slow."}, "known_error": "A random sample, of 69 levels of 25 defects, was repeated in HSE06 in a cell about twice as large, at one k-point. In gaps over 2 eV the levels moved by 0.3% of the gap on average, the relaxation energies by 1.5% of their mean and the barriers by 5% of theirs. In narrower gaps those were 1.3%, 7% and 27%, the last mostly in a few cases. Cross-sections typically moved under twofold, but at worst by over 10⁵ (in Ge). By the later, fuller set of those repeats, about one in nine distances between the minima, and one in seven Huang–Rhys factors, moved by 10% or more. Searching 26 crossings in all coordinates changed their barriers by about 20% of their mean, and lowered 5 by over 0.1 eV. In a small cell, VASP's HSE06 repeated 172 sums of the two relaxation energies to 0.3% of their mean in the wider gaps, and to 0.5% in the narrower. In one more it ended in another electronic state, and was 55% higher. A barrier that rests on an extended curve is rough. Searching 61 defects again, with three times the random moves, found a lower state at 7 of their 183 stable charges (4%).", "definitions": "Q is the mass-weighted distance along the straight line from the higher charge's minimum (x = 0) to the lower's (x = 1). A charge's relaxation energy is its energy at the other's structure above its own minimum. Its phonon energy is from the cell's curvature along Q about that minimum, and its Huang–Rhys factor counts the phonons in its relaxation. A barrier on the curves is the least classical energy at which the two states meet, with the carrier at its band's edge. Tunnelling or a crossing off the line can make a real activation energy far lower, and a repulsive centre's field adds to it. Marcus's is (released − λ)²/4λ, for the mean relaxation energy λ, where the two are within twofold. A capture is inverted if it releases more than the final charge's relaxation energy. Light's energies are vertical ones, between the level and that band's edge. They're given where they lie in the gap and both charges keep the carrier on the defect, and don't show that it glows. A width is at half height, for a Gaussian. It takes one vibration along the line for all those in the cell, and so is narrower than they would give wherever soft and stiff ones both take part. A cross-section is for direct capture by many phonons alone, into one final structure, and is the coefficient over √(3kT/m), with the density-of-states mass. It leaves out capture through excited or hydrogen-like states, other vibrations, Auger capture and light, so a real one can be far larger. The carrier is taken to be in its band, though many oxides trap holes by themselves. A host's atom between the sites, with an empty site beside it, has sometimes just swung aside by about 1 Å, with its bonds whole. A small v is a vacancy.", "notes_with_values_in_HSE06_unless_they_name_another_method": ["In this host HSE06 traps a hole with no defect, about 0.11 eV from its band's edge. So a defect binds one only by as much as its level is deeper than that.", "Some of these results are doubtful; see the notes after them."], "band_gap_eV": {"HSE06": 5.72, "DD-r²SCAN": 6.58, "HISS": 6.58, "r²SCAN": 4.59}, "level_above_valence_band_eV": {"HSE06": 0.75, "DD-r²SCAN": 1.24, "HISS": 1.29, "r²SCAN": 0.26}, "distance_between_the_minima_u½Å": {"HSE06": 2.76, "DD-r²SCAN": 2.92, "HISS": 3.03, "r²SCAN": 0.73}, "longest_move_of_an_atom_Å": {"HSE06": 0.16, "DD-r²SCAN": 0.16, "HISS": 0.17, "r²SCAN": 0.03}, "part_of_each_relaxation_energy_from_ions_beyond_the_cell_eV": 0.28, "states": [{"charge": -1, "net_spin_μB": 1, "structure_in_HSE06": "One Sc lies on a 7-fold site of Hf, with 7 O at 2.05 to 2.25 Å. One Y lies on a 7-fold site of Hf, with 7 O at 2.17 to 2.36 Å. Those two atoms are 4.02 Å apart.", "relaxation_is_a_rough_one_from_an_extended_curve_in": "HSE06, DD-r²SCAN, HISS and r²SCAN", "relaxation_energy_eV": {"HSE06": 1.02, "DD-r²SCAN": 1.08, "HISS": 1.36, "r²SCAN": 0.33}, "phonon_energy_meV": {"HSE06": 30, "DD-r²SCAN": 31, "HISS": 32, "r²SCAN": 25}, "Huang_Rhys_factor": {"HSE06": 28.0, "DD-r²SCAN": 29.0, "HISS": 37.0, "r²SCAN": 5.2}}, {"charge": -2, "net_spin_μB": 0, "structure_in_HSE06": "One Sc lies on a 7-fold site of Hf, with 7 O at 2.06 to 2.35 Å. One Y lies on a 7-fold site of Hf, with 7 O at 2.16 to 2.35 Å. Those two atoms are 3.99 Å apart.", "relaxation_energy_eV": {"HSE06": 1.29, "DD-r²SCAN": 1.4, "HISS": 1.51, "r²SCAN": 0.35}, "phonon_energy_meV": {"HSE06": 34, "DD-r²SCAN": 35, "HISS": 35, "r²SCAN": 32}, "Huang_Rhys_factor": {"HSE06": 33.0, "DD-r²SCAN": 36.0, "HISS": 38.0, "r²SCAN": 5.5}}], "electron_capture": {"reaction": "Sc_Hf–Y_Hf(-1) + e⁻ → Sc_Hf–Y_Hf(-2)", "centre": "repulsive", "energy_released_eV": {"HSE06": 4.97, "DD-r²SCAN": 5.34, "HISS": 5.29, "r²SCAN": 4.33}, "barrier_rests_on_an_extended_curve_in": "r²SCAN", "barrier_on_the_curves_eV": {"HSE06": "over 2.5", "DD-r²SCAN": "over 2.5", "HISS": "over 2.5", "r²SCAN": "over 2.5"}, "Marcus's_barrier_eV": {"HSE06": "over 2.5", "DD-r²SCAN": "over 2.5", "HISS": "over 2.5", "r²SCAN": "over 2.5"}, "emitted_light_eV": {"HSE06": 3.68, "DD-r²SCAN": 3.94, "HISS": 3.78, "r²SCAN": 3.98}, "its_width_at_0_K_eV": {"HSE06": 0.57, "DD-r²SCAN": 0.58, "HISS": 0.59, "r²SCAN": 0.38}, "doubts_on_the_cross_section": "In HSE06 the capture releases over three times its relaxation energy, where one vibration gives far too little, and other routes usually take over.", "direct_multiphonon_cross_section_at_300_K_cm²": {"HSE06": "under 1e-24", "DD-r²SCAN": "under 1e-24", "HISS": "under 1e-24", "r²SCAN": "under 1e-24"}, "in_HSE06": {"coupling_eV_per_u½Å": 0.014, "coupling_taken_at": "Sc_Hf–Y_Hf(-1)", "Sommerfeld_factor_at_300_K": 0.009}}, "hole_capture": {"reaction": "Sc_Hf–Y_Hf(-2) + h⁺ → Sc_Hf–Y_Hf(-1)", "centre": "attractive", "energy_released_eV": {"HSE06": 0.75, "DD-r²SCAN": 1.24, "HISS": 1.29, "r²SCAN": 0.26}, "barrier_rests_on_an_extended_curve_in": "HSE06, DD-r²SCAN, HISS and r²SCAN", "barrier_on_the_curves_eV": {"HSE06": 0.02, "DD-r²SCAN": 0.01, "HISS": 0.0, "r²SCAN": 0.0}, "Marcus's_barrier_eV": {"HSE06": 0.03, "DD-r²SCAN": 0.0, "HISS": 0.0, "r²SCAN": 0.01}, "absorbed_light_that_frees_the_carrier_eV": {"HSE06": 2.04, "DD-r²SCAN": 2.64, "HISS": 2.79, "r²SCAN": 0.61}, "doubts_on_the_cross_section": "A value over 1.4e-14 cm² passes what s-wave scattering allows at 300 K, so it only shows that the capture is very fast.", "direct_multiphonon_cross_section_at_300_K_cm²": {"HSE06": 3e-12, "DD-r²SCAN": 6.1e-12, "HISS": 6.3e-12, "r²SCAN": 6.7e-13}, "its_range_among_the_hybrids_in_decades": 0.3, "in_HSE06": {"coupling_eV_per_u½Å": 0.083, "coupling_taken_at": "Sc_Hf–Y_Hf(-1)", "Sommerfeld_factor_at_300_K": 30.0, "coefficient_at_300_K_cm³_per_s": 2e-05, "cross_section_cm²": {"150 K": 6.1e-12, "450 K": 2e-12}, "its_activation_energy_near_300_K_eV": -0.03}}, "agreement_between_methods": {"the_level_lies": {"in the gap's lower half": "HSE06, DD-r²SCAN, HISS and r²SCAN"}, "the_lower_barrier_on_the_curves_is": {"the hole's": "HSE06, DD-r²SCAN, HISS and r²SCAN"}, "the_electron's_capture_is": {"inverted": "HSE06, DD-r²SCAN, HISS and r²SCAN"}, "the_hole's_capture_is": {"not inverted": "HSE06, HISS and r²SCAN", "inverted": "DD-r²SCAN"}, "range_of_λ_among_the_hybrids_as_percent_of_its_mean": 22}, "atoms_in_HSE06": {"orbital_that_takes_the_carrier": "By Löwdin's projections at x = 0.5 and one k-point, which can make like atoms differ, it has 54% on O4 (mostly p), 8% on O12 (mostly p), 7% on O1 (mostly p) and 6% on O13 (mostly p), and 4% on the half of the atoms that is furthest from the defect.", "bonds_and_near_distances_that_change_most_Å_from_-1_to_-2": ["Hf1–O4 2.171 → 2.014", "Hf2–O4 2.227 → 2.083", "Hf1–O14 2.144 → 2.284", "O9–Sc1 2.232 → 2.352", "O2–Sc1 2.106 → 2.198", "O4–Sc1 2.147 → 2.061"], "columns": "atom | place at x = 0, in Å from the defect's middle | move to x = 1, in Å | moments at x = 0 and 1, in μB | Bader charges likewise", "nearest_atoms": ["Sc1 | -0.28 1.51 1.30 | 0.14 -0.07 0.02 | 0.00 0.00 | 2.17 2.17", "Y1 | 0.28 -1.51 -1.30 | 0.00 -0.02 -0.01 | 0.00 0.00 | 2.26 2.25", "O1 | 1.04 2.90 0.56 | -0.02 0.07 0.01 | 0.04 0.00 | -1.34 -1.36", "O2 | -1.77 2.60 2.31 | 0.03 -0.02 -0.01 | 0.00 0.00 | -1.41 -1.42", "O3 | -0.92 0.06 -0.10 | 0.02 -0.01 0.00 | 0.00 0.00 | -1.40 -1.41", "O4 | 1.50 0.33 1.57 | 0.10 0.03 0.03 | 0.75 0.00 | -0.86 -1.36", "O5 | 2.12 -0.42 -0.93 | 0.02 -0.05 -0.06 | 0.03 0.00 | -1.35 -1.37", "O6 | 1.48 -3.17 -2.05 | 0.00 -0.01 -0.02 | 0.00 0.00 | -1.37 -1.37", "O7 | 0.59 2.12 3.21 | 0.01 0.00 0.01 | 0.01 0.00 | -1.36 -1.36", "O8 | -0.43 -0.02 -2.80 | 0.00 0.00 0.00 | 0.00 0.00 | -1.42 -1.42", "O9 | -1.33 2.56 -0.36 | 0.01 0.00 -0.02 | 0.00 0.00 | -1.40 -1.41", "O10 | -1.26 -0.11 2.52 | 0.00 -0.02 0.01 | 0.01 0.00 | -1.40 -1.40", "O11 | -1.34 -2.74 -0.26 | -0.02 0.00 -0.01 | 0.00 0.00 | -1.42 -1.42", "O12 | 1.07 -2.19 0.73 | 0.00 -0.06 -0.05 | 0.05 0.00 | -1.34 -1.37", "Hf1 | 2.83 -1.22 0.84 | -0.09 0.09 0.04 | 0.00 0.00 | 2.76 2.75", "Hf2 | 2.31 1.07 3.51 | -0.02 -0.05 -0.06 | 0.00 0.00 | 2.76 2.76", "O13 | 1.15 -0.50 4.12 | -0.01 0.00 0.08 | 0.05 0.00 | -1.35 -1.37", "O14 | 3.84 -2.70 -0.33 | 0.01 -0.01 0.00 | 0.00 0.00 | -1.41 -1.42"]}, "curves_in_HSE06": {"columns": "x | Q in u½Å | the cell's energy in eV above its own minimum, of Sc_Hf–Y_Hf(-1) | of Sc_Hf–Y_Hf(-2). Brackets mark a point that the curve leaves out, as one charge's electrons are changing their state there or before it, and a dash one that wasn't obtained.", "points": ["-1.71 | -4.73 | 2.606 | 6.796", "-1.27 | -3.50 | 1.405 | 4.829", "-0.84 | -2.32 | 0.607 | 3.246", "-0.43 | -1.20 | 0.159 | 2.014", "0.00 | 0.00 | 0.000 | 1.004", "0.25 | 0.69 | 0.048 | 0.575", "0.50 | 1.38 | 0.175 | 0.260", "0.75 | 2.07 | (0.326) | 0.066", "1.00 | 2.76 | (0.414) | 0.000", "1.37 | 3.77 | (0.592) | 0.149", "1.73 | 4.78 | (1.040) | 0.613", "2.09 | 5.77 | – | 1.414", "2.46 | 6.79 | – | 2.616"]}, "host_crystal": {"primitive_cell_Å": ["5.1136 0.0000 -0.0068", "0.0000 5.1816 0.0000", "-0.8647 0.0000 5.2237"], "supercell_matrix": [[-1, 2, -1], [1, 2, 1], [2, -1, -1]], "nearest_image_Å": 12.4, "means_over_directions_in_r²SCAN": {"optical_permittivity": 4.55, "static_permittivity": 17.6, "mean_longitudinal_optical_phonon_meV": 83}, "masses_of_one_band_and_valley_in_HSE06": {"electron": {"density_of_states": 1.6, "harmonic_mean": 1.3}, "hole": {"density_of_states": 3.1, "harmonic_mean": 2.7}}}, "notes_on_the_results": {"notes_with_values_in_HSE06_unless_they_name_another_method": ["Sc_Hf–Y_Hf(-1) is never the lowest charge (a negative U), by at least 0.43 eV: 0 and -2 are equal at 1.18 eV from the valence band's edge.", "In the search for starts this pair at -2 lay above its separated parts at every Fermi level, so there it isn't bound, and would last only while they can't move.", "In HSE06 the carrier changes its orbital on the defect between the minima. The curves keep to one orbital, so barriers beyond that change are less sure."]}, "run_times": ["HSE06 relaxation and search for lower electronic states in our DFT code, 3 runs (144 atoms): 29 to 38 s each on one H100.", "HSE06 in our DFT code: both charges' relaxations, the points of both curves, and the searches for lower electronic states (144 atoms): 244 s on one H100.", "HSE06 relaxation of the perfect supercell, and band edges in the primitive cell, in our DFT code (144 atoms): 19 s on one H200.", "HSE06 electron–phonon couplings with the band edges in our DFT code (144 atoms): 182 s on one H100.", "DD-r²SCAN in our DFT code: both charges' relaxations, the points of both curves, and the searches for lower electronic states (144 atoms): 309 s on one H100.", "DD-r²SCAN relaxation of the perfect supercell, and band edges in the primitive cell, in our DFT code (144 atoms): 17 s on one H200.", "HISS in our DFT code: both charges' relaxations, the points of both curves, and the searches for lower electronic states (144 atoms): 411 s on one H100.", "HISS relaxation of the perfect supercell, and band edges in the primitive cell, in our DFT code (144 atoms): 49 s on one H200.", "r²SCAN in our DFT code: both charges' relaxations, the points of both curves, and the searches for lower electronic states (144 atoms): 1,061 s on 32 vCPUs (AMD EPYC 9755).", "r²SCAN relaxation of the perfect supercell, and band edges in the primitive cell, in our DFT code (144 atoms): 20 s on 32 vCPUs (AMD EPYC)."]}